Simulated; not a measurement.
{"formula": "Hf5Ga3", "space_group": "P6_3/mcm", "property": "orbital make-up of the electronic states", "method": {"name": "r²SCAN, with Löwdin's projections of the states", "program": "our DFT code", "known_error": "In our tests on 61 crystals, our DFT code and VASP agreed within 0.05 eV on a centre and 1 point on a share nine times in ten, but another choice of orbitals often changes a share by 10 to 60% of itself, and typically moves a centre by 0.1 eV, or by 0.3 for an early metal's d and 0.7 for a metal's p."}, "notes": ["Our DFT code projects the states on free atoms' orbitals, made orthogonal by Löwdin's method, and our own script averages over energy, so counts and shares are approximate.", "A shell's centre is the mean energy of the middle 80% of its filled states, over all its element's atoms, and its marks are the means around their 10% and 90% points. Its count includes its share of the bonds, so a formally empty shell has one too.", "Energies are from the Fermi level, and states are counted down to −17 eV. A shell may have gaps between its marks, so its centre is a mean and needn't be a level. Weight in a distant band can pull a mark far out, and the centre too.", "Densities of states are of both spins, and are converged to about 5%, except beside narrow peaks and in dips. Those at the Fermi level are averaged over about 0.1 eV, so beside a steep edge they take in its tail.", "The rest of the states lies in shells that aren't named, such as most elements' outer s, or in no orbital, as between the atoms. Most metals' empty p shells aren't projected on, so their neighbours' counts and shares take in part of that weight.", "These states are calculated without spin–orbit coupling, which would split Hf 5d."], "caution": "The crystal's structure or ground state is in some doubt; see the notes after the results.", "values": {"filled_shells": {"Hf 5d": {"electrons_per_atom": 3.0, "centre_eV": -1.68, "lower_mark_eV": -5.3, "upper_mark_eV": -0.3}, "Ga 4s": {"electrons_per_atom": 1.1, "centre_eV": -6.61, "lower_mark_eV": -8.3, "upper_mark_eV": -3.3}, "Ga 4p": {"electrons_per_atom": 2.5, "centre_eV": -2.19, "lower_mark_eV": -5.3, "upper_mark_eV": -0.7}}, "states_at_the_fermi_level_per_eV_per_atom": 0.67, "mean_states_per_eV_per_atom_in_ranges_from_the_fermi_level": {"−1.5 to 0 eV": 1.03, "−0.3 to 0 eV": 0.7, "0 to 0.3 eV": 0.54, "0 to 1.5 eV": 0.63}, "shares_at_the_fermi_level_percent": {"Hf 5d": 90, "Ga 4p": 6, "the rest": 3}, "states_at_the_fermi_level_per_eV_per_atom_of_its_element": {"Hf 5d": 0.96, "Ga 4s": 0.006, "Ga 4p": 0.11}}, "structure": {"cell": {"a": 7.961, "c": 5.678}, "sites": [["Hf", "4d", "1/3", "2/3", 0], ["Hf", "6g", 0.2427, 0, 0.25], ["Ga", "6g", 0.6075, 0, 0.25]], "relaxed_in": "r²SCAN", "starting_structure": "a measured one from the Crystallography Open Database"}, "ground_state": {"method": "r²SCAN", "program": "our DFT code", "energy_above_hull_meV_per_atom": 0, "magnetic_order": "ferromagnetic", "kind_of_order_is_decided_in_this_method": false}, "notes_on_the_results": {"notes": ["Within 1.5 eV of the Fermi level the density of states, per eV and atom and averaged over about 0.1 eV, is highest (1.40) at −0.90 eV. It stays above half of that from −1.58 to −0.33 eV, which reaches beyond those 1.5 eV. Within 1.5 eV of the Fermi level it is lowest (0.31) at +0.40 eV.", "The remaining notes are on the crystal's structure and ground state.", "Learned potentials relaxed some other structures of this formula and put them higher, and DFT didn't calculate them, so one may still be lower.", "The magnetic order is undecided, since the lowest states are too close to rank with confidence. DFT often gives a metal weak moments that the real one lacks, so this one's may not be real.", "The moments vanish in a run with spin–orbit coupling, so the magnetic order that is given may exist only without it."]}, "run_times": {"this_property": ["Our DFT code, r²SCAN single point with density of states, 2 runs (16 atoms, 1,200-point k-mesh for the density of states, spin-polarised): 1.9 min (150 k-points) and 3.1 min (640 k-points) on 16 vCPUs (AMD EPYC)."]}}